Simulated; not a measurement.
{"film": "amorphous InGaZnO₄ of low density (4.75 g/cm³)", "defect": "one added H", "method": "Plane-wave PAW DFT in VASP 6.6.1, with the potentials In_d, Ga_d_GW, Zn, O and H, at 450 eV, in a periodic amorphous cell of about 72 metal atoms, made self-consistent at the one k-point (¼, ¼, ¼). Each run begins with a rough one in PBEsol, which in a charged cell gives a BRMIX warning, as it starts from neutral atoms. Every run is a single point at a structure that r²SCAN relaxed in our DFT code, in a cell that a learned potential had quenched. A defect's structure is a minimum from a search about one site. It needn't be the lowest there, nor its charge the stable one. The cell has one defect for about 100 O, and a uniform background cancels any charge. Its O are matched to the perfect film's by the least movement, which also names any vacant site, and a distance from the defect is from the nearest of that site and its H. r²SCAN and LAK are meta-GGAs, and HSE06 is a screened hybrid. A quadrupole coupling, as NMR sees it, is C_Q = eQV_zz/h, where V_zz is the largest principal value in size of the electric field gradient at the nucleus, with the atoms at rest and no spin. η is that tensor's asymmetry, from 0 to 1, and near 1 the sign of C_Q means little. Q is 2.85783 for ²H, −25.58 for ¹⁷O, 772 for ¹¹⁵In, 107 for ⁷¹Ga and 122 for ⁶⁷Zn, in mb (Pyykkö, Mol. Phys. 116, 1328, 2018), the last good to 8%. The cores are frozen, so their polarisation is left out. The atoms described are any H, any hydroxyl's O, the nearest metal to any H on metal and, where electrons are trapped, the nearby metal or pair of metals whose spheres gain most s electrons in r²SCAN. Beside an H, those must also match the metals that hold the electrons in our DFT code. If that leaves no O or no metal, the most changed one is added, which is that within 4 Å whose 1s level the defect moves most, up or down. In, Ga and Zn count as bonded to O within 2.65, 2.35 and 2.5 Å, and to H within 2.45, 2.2 and 2.25, and H to O within 1.3.", "film's_making": "The film is modelled by 8 cubic, periodic and stoichiometric cells of 168 atoms, with no surface and no hydrogen of their own. A learned potential cooled each from a melt, at 10 K/ps from 1,900 to 700 K, in a swollen box that it then released, which left it less dense, with wider voids. r²SCAN relaxed the cells to zero pressure, though a cube keeps a shear stress of about 1 GPa, and aged them: it put a vacancy (neutral, and +2) or a proton at each O, or a hydride beside each metal atom, relaxed, undid that and relaxed again, and kept any form that was over 0.04 eV lower with no O–O or metal–metal bond. A wider search can still find lower ones. A sputtered or ALD film isn't made so, and its structure may differ.", "known_errors": "Against PySCF's r²SCAN with all electrons in 11 small molecules, the gradients at In, Ga and Zn were on average 10 to 12% too small with the usual potentials, and 2 to 4% with semicore ones, which free the next s and p shells. With either they were about 4% too small at O, and 3% too large at H. In four cells of amorphous InGaZnO₄, semicore potentials raised In's by 10%, Ga's by 9% and Zn's by 4%. No value here is corrected for that. In five defects' cells with the usual potentials, a cutoff of 600 eV or four k-points moved an element's in r²SCAN by under 1% on average. No larger cell was tried, and no second code has repeated a film.", "lab_check": "Against seven measured couplings of Zn, Ga and O in crystalline oxides and hydroxides, r²SCAN's median miss was 20%, which misses our bar of 15%, LAK's 20% and HSE06's 18%. r²SCAN's were 20 to 26% too small at three Ga, 43% at the one Zn, and up to 17% too large at three O. With semicore potentials, which we tried afterwards, its median miss was 18%. We found none at In or H, or in a film.", "series": "Quadrupole couplings: added H atoms in amorphous InGaZnO₄ of low density (4.75 g/cm³)", "cell": {"name": "cell 2, site 135", "atoms_with_no_defect": "In24 Ga24 Zn24 O96", "side_Å": 13.91, "film's_density_g/cm³": 4.75}, "charge": "−1", "hydrogen_is": "H on metal", "atoms_within_4_Å_of_the_defect_or_described_below,_by_their_numbers_in_this_cell,_xyz_in_Å": "H 168: 0.00 0.00 0.00; Ga 38: -0.57 1.43 0.15; O 75: -2.45 1.28 -0.41; O 99: 0.59 2.64 -0.76; O 135: -0.72 2.17 1.84; O 130: -2.88 -1.50 1.02; Ga 47: -3.51 0.14 0.54; Ga 37: 2.43 2.61 -0.57; O 148: 2.67 2.18 1.21; O 96: 3.48 -1.15 -0.20; Zn 55: 1.21 2.89 2.35", "about_this_form": ["This form came from a search for H on metal, which usually isn't the lowest at this charge: in r²SCAN a hydroxyl beside a metal–metal bond is often lower."], "nuclei": [{"nucleus": "²H of atom 168", "is": "an H on metal", "neighbours_(and_how_many_O_each_metal_has)": "Ga at 1.54 Å (3 O); nearest O at 2.80 and 2.81 Å", "C_Q_MHz": {"r²SCAN": 0.078, "LAK": 0.082, "HSE06": 0.079}, "η": {"r²SCAN": 0.01, "LAK": 0.02, "HSE06": 0.01}}, {"nucleus": "¹⁷O of atom 75", "is": "the most changed O within 4 Å", "neighbours_(and_how_many_O_each_metal_has)": "Ga at 1.83 Å (4 O), Zn at 1.90 Å (4 O), Ga at 1.96 Å (3 O)", "from_the_defect_Å": 2.8, "in_the_perfect_film": "Ga at 1.85 Å (4 O), Ga at 1.89 Å (4 O), Zn at 1.91 Å (3 O)", "moved_from_there_Å": 0.09, "in_the_perfect_film_in_r²SCAN": {"C_Q_MHz": 5.53, "η": 0.47}, "C_Q_MHz": {"r²SCAN": 5.75, "LAK": 5.32, "HSE06": 5.93}, "η": {"r²SCAN": 0.45, "LAK": 0.48, "HSE06": 0.46}}, {"nucleus": "⁷¹Ga of atom 38", "is": "the nearest metal to an H on metal", "neighbours": "O at 1.85, 1.91 and 1.96 Å; H at 1.54 Å; nearest metal Zn at 3.19 Å", "from_the_defect_Å": 1.54, "in_the_perfect_film": "O at 1.80, 1.86, 1.89 and 1.90 Å; nearest metal Ga at 2.79 Å", "moved_from_there_Å": 0.83, "in_the_perfect_film_in_r²SCAN": {"C_Q_MHz": 20.0, "η": 0.69}, "C_Q_MHz": {"r²SCAN": -32.2, "LAK": -31.8, "HSE06": -32.8}, "η": {"r²SCAN": 0.35, "LAK": 0.35, "HSE06": 0.34}}], "other_atoms_within_4_Å": {"columns": "the atom (and its neighbours), its distance from the defect in Å, C_Q in MHz in the perfect film in r²SCAN, the same here in r²SCAN, LAK and HSE06, and η here in r²SCAN", "rows": ["O 99 (Ga3) 2.81 5.19 5.56 5.21 5.73 0.47", "O 135 (InGaZn2, was GaZn2) 2.93 4.53 2.80 2.57 2.88 0.94", "O 130 (In2Ga) 3.40 -4.24 -4.17 3.91 -4.31 0.96", "Ga 47 (4 O) 3.55 17.8 21.1 21.2 22.1 0.68", "Ga 37 (4 O) 3.61 10.8 9.8 9.7 10.2 0.73", "O 148 (InGaZn) 3.65 4.38 4.24 3.79 4.51 0.52", "O 96 (InGaZn) 3.67 3.44 3.51 3.27 3.62 0.86", "Zn 55 (4 O) 3.91 -18.0 -21.8 -22.1 -22.7 0.63"]}, "run_times": ["r²SCAN ground state, with core levels and field gradients, in VASP, 2 runs (168 to 169 atoms): 542 to 717 s each on 16 vCPUs (Intel Xeon).", "LAK ground state, with core levels and field gradients, in VASP (169 atoms): 606 s on 16 vCPUs (Intel Xeon).", "HSE06 ground state, with core levels and field gradients, in VASP (169 atoms): 2,629 s on 16 vCPUs (AMD EPYC)."]}